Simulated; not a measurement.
{"formula": "V2RuRh3", "space_group": "P2/m", "property": "magnetocrystalline anisotropy and orbital moments", "method": {"name": "r²SCAN with spin–orbit coupling, in the projected form, by second variation, summed by tetrahedra", "program": "dft", "known_error": "On 20 ferromagnetic metals in our tests, given their measured structures and orders, it had the measured easy direction for 16 and the anisotropy constant within a factor of two for 10, but another order can reverse its sign. r²SCAN has no unique form for spins that can tilt. On 60 random magnets with small cells, in the DFT code but with smearing, older PAW data and coarser k-meshes, the spin–orbit part in its multicollinear form, which we trust less, differed from the projected form's by a median of 21%, and had the other sign for 6. In the projected form, second variation came within 10% of self-consistent runs for 56 of the 58 of those that had both."}, "notes": ["The anisotropy is for 0 K, and includes the dipolar energy. We haven't tested the orbital moments against measurements."], "caution": "The crystal's structure or ground state is in some doubt; see the notes after the results.", "values": {"anisotropy_constant_MJ_per_m3": 0.07, "anisotropy_energy_meV_per_magnetic_atom": 0.018, "easy_axis": "[−0.05 0 1]", "hard_axis": "[1 0 0.18]", "direction_is_clear_of_the_k_point_error": true, "orbital_moments_μB": {"spins along [−0.05 0 1]": {"V": -0.007}, "spins along b": {"V": -0.001}}}, "structure": {"cell": {"a": 4.649, "b": 2.692, "c": 6.616, "beta": 102.56}, "sites": [["V", "2m", 0.223, 0, 0.6682], ["Ru", "1a", 0, 0, 0], ["Rh", "1e", 0.5, 0.5, 0], ["Rh", "2n", 0.2685, 0.5, 0.3387]], "relaxed_in": "r²SCAN", "starting_structure": "a calculated one from the Alexandria database"}, "ground_state": {"method": "r²SCAN", "program": "dft", "energy_above_hull_meV_per_atom": 68, "magnetic_order": "antiferromagnetic"}, "notes_on_the_results": {"notes": ["In the calculated order, spins are opposed in 2/3 of the V–V pairs at 2.69 Å and in none at 3.75 Å. The real crystal's pattern can be another.", "Spin–orbit coupling is added to the collinear state by second variation. In r²SCAN the spin moments within atomic spheres are V ±0.74 μB.", "The easiest direction is [−0.05 0 1]. Spins along b cost 0.0177 meV per magnetic atom more, and along [1 0 0.18], the hardest, 0.0278. The barrier between the first two is K = 0.070 MJ/m³, to within about 0.016 from the k-points and how they are summed.", "In meV per magnetic atom, the energy along b less that along [−0.05 0 1] is made of +0.0101 from spin–orbit coupling in second variation with smearing, +0.0005 from removing the smearing and +0.0071 from the dipolar fields between the atoms (without a sample's shape). Half the change in each element's spin–orbit energy is V +0.0113, Ru +0.0031, Rh −0.0030. That splits what two elements cause together equally between them, and would add up to the first part if second order were exact.", "Orbital moments are means over a site's atoms, projected on orthogonalised (Löwdin) atomic orbitals, in second variation, and positive where parallel to the atom's spin.", "The dipolar part is summed over the spin density of the run without spin–orbit coupling. It leaves out each atom's field on itself, taking an atom to be all the points that lie nearest to it. With touching spheres as the atoms, it would be +0.0072 meV per magnetic atom, in place of +0.0071.", "In its projected form, r²SCAN sees the spin density only along the direction that is being tested, so a tilt of the spins away from that direction has no exchange field.", "The finest k-mesh has 2,048 points. The directions' energies are summed on it by tetrahedra, which have no smearing but converge more slowly with the k-mesh. The density, the spin and orbital moments and the elements' shares have a Gaussian smearing of 0.1 eV. The PAW data and the cutoff, of 495 eV, are the defaults of the DFT code.", "The remaining notes are on the crystal's structure and ground state.", "Only some starts reach its moments, and DFT often gives such a metal moments that the real one lacks, so this one's may not be real."]}, "run_times": {"this_property": ["r²SCAN single point (12 atoms, 256 k-points, spin-polarised): 25 s on 8 vCPUs (Intel Xeon).", "NumPy and SciPy, dipolar sum over the spin density: 4 s on 8 vCPUs (Intel Xeon).", "r²SCAN single point with force-theorem magnetic anisotropy, continued from the converged state, 2 runs (12 atoms, 256 k-points, spin-polarised): 75 s and 4.8 min (2,048-point k-mesh for the non-self-consistent bands) on 8 vCPUs (Intel Xeon).", "Together these used 52 vCPU-minutes."]}}